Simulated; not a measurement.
{"subject": "Diffusion of one Cu adatom on Ru(0001) under 3% of biaxial compression", "series": ["Adatoms on Ru(0001) under 3% of biaxial compression, in which the adatom changes", "Cu adatoms on Ru(0001), under strain, in which the biaxial strain changes"], "substrate": "The cell has Ru₆₄ and one adatom, in 10.46 × 10.46 Å at 60°, and is 21.9 Å high. It was cut from the hcp crystal (a = 2.697 Å in r²SCAN+rVV10, and r²SCAN+rVV10's c/a of 1.577), with close-packed rows along x, and its lowest 32 atoms are held. The clean slab was relaxed in each semilocal method, also from one random shake, which found nothing lower by over 0.02 eV. No other reconstruction was tried, whatever the real face does.", "method": {"r²SCAN+rVV10": "Plane-wave PAW in the DFT code, with a cutoff of 450 eV (the middle of a smooth one), 3 × 3 k-points centred on Γ, Gaussian smearing of 0.15 eV extrapolated to zero, and a dipole correction. Sites and saddles were run without spin, unless a test of each found a lower magnetic state. Each site and saddle is converged to 0.03 eV/Å on DFT's own forces, and each saddle's DFT curvature along its path is negative or nearly zero, unless a doubt says otherwise. Forces had an SCF tolerance of 1e-6 eV an atom, which is looser than the default. Each energy had the default, and the program's search for lower electronic states.", "PBEsol": "Converged in the same way at its own lattice constant (-0.2%), with a cutoff of 420 eV. Its points began at r²SCAN+rVV10's, and it had no search of its own for other sites or paths.", "RPBE": "Converged in the same way at its own lattice constant (+1.4%), with a cutoff of 420 eV. Its points began at r²SCAN+rVV10's, and it had no search of its own for other sites or paths.", "search": "The learned potential PET-MAD-S v1.6.0 and then PET-OMAD-S v1.0.0, corrected to this case's 12 r²SCAN+rVV10 points, proposed the structures. From 6 unlike places it found 2 sites and traced 1 path between sites, and 4 exchanges with one surface atom, of which DFT followed the lowest if it came within about 0.6 eV of the hops. Every energy here is DFT's, but which sites a saddle joins, and the stability of each point in other directions, rest on that corrected potential. An exchange that DFT didn't follow can still end far below the adatom's lowest site.", "left_out": "The energies have no zero-point or thermal part, and no spin–orbit coupling. The cell is neutral, and the surface has no defects but those named."}, "known_errors": ["No measurement on a strained, capped, alloyed or partly covered metal was compared. Against 87 measured barriers on flat faces, mostly of metals, r²SCAN+rVV10's median error is 26% (0.08 eV), more often too high than too low, which misses our mark of 20%. Between cases that share an adatom or a substrate and differ by over 0.1 eV, it has the right order in 169 of 186 pairs, with a mean error of 47% of the mean difference. The measurements have errors too, and those of different laboratories sometimes differ severalfold. On the 67 that all three have, the median errors are 25% in r²SCAN+rVV10, 26% in PBEsol and 19% in RPBE.", "Against 26 measured adsorption energies of metal atoms, nearly all on metals, r²SCAN+rVV10's median error is 26% (0.53 eV; always guessing the measured median gives 15%), and it binds too strongly in 21. That misses our mark of 10%.", "A harder search from other starts, begun on another potential, was made for 24 random cases of this sort. It changed none of 31 barriers by over 0.03 eV, and 2 more had a value in only one of the searches. Rearranged structures are only met by chance, and it met one over 0.1 eV below the usual search's lowest in 1 of those cases. In one its lowest site was 1.6 eV (20%) higher.", "In 15 random cases on flat metals, two more layers with a finer k-mesh and more vacuum changed barriers by a mean of 0.01 eV (2% of their mean size) and at most 0.03 eV, and adsorption energies by a mean of 0.04 eV (1% or less of their mean size) and at most 0.14 eV. In 1 case the larger cell gave no barrier. In one more the two cells' lowest sites were unlike structures, 2.8 eV apart.", "In 11 random cases on flat metals, a wider cell changed barriers by a mean of 0.01 eV (3% of their mean size) and at most 0.07 eV, and adsorption energies by a mean of 0.04 eV (1% of their mean size) and at most 0.11 eV. In one more the two cells' lowest sites were unlike structures, 1.1 eV apart."], "meanings": "An adsorption energy is from the clean slab and the free atom, and is negative where the atom binds. A barrier for hopping is the highest saddle on the lowest route that was found from the adatom's lowest site to a copy of it, less that site's energy. A structure counts as rearranged, and not as a site, if an atom of the slab has left its place, or if the adatom lies over 2 Å below where it would touch the slab from above (by covalent radii).", "energies_eV": {"barrier for hopping, in the easiest direction": {"r²SCAN+rVV10": 0.105, "PBEsol": 0.107, "RPBE": 0.086}, "adsorption energy": {"r²SCAN+rVV10": -3.581, "PBEsol": -3.547, "RPBE": -2.738}}, "agreement_between_methods": ["The barrier for hopping spans 0.021 eV among these 3 methods, or 21% of their mean size.", "The adsorption energy spans 0.843 eV among these 3 methods, or 26% of their mean size.", "They agree on the sign of each energy that more than one of them gives."], "rates_per_second": {"about": "At 25, 100, 250 and 400 °C, for crossing one copy of that saddle from the site that its barrier counts from, by transition-state theory with no tunnelling or recrossing. Every method takes r²SCAN+rVV10's prefactors, which treat the adatom alone, on a held slab, as a quantum harmonic oscillator. The prefactors haven't been checked against measurements, and an error of 0.1 eV in a barrier changes a rate 49-fold at 25 °C and 5.6-fold at 400 °C.", "hopping, in the easiest direction": {"prefactor": "1.8e12, 1.8e12, 1.8e12, 1.8e12 (from vibrations of 2.4, 2.4 and 5.9 THz at the site, and 3.1 and 6.0 THz across the saddle)", "note": "The barrier is under 3 kT from 100 °C in RPBE, and from 250 °C in r²SCAN+rVV10 and PBEsol. The motion is then no longer by separate hops, and the rate is only a scale.", "r²SCAN+rVV10": "3.1e10, 7.1e10, 1.8e11, 3.0e11", "PBEsol": "2.9e10, 6.6e10, 1.7e11, 2.9e11", "RPBE": "6.5e10, 1.3e11, 2.7e11, 4.2e11", "fastest_over_slowest": "2.3, 1.9, 1.6, 1.4"}}, "routes_in_r²SCAN+rVV10": {"barrier for hopping, in the easiest direction": "Routes of this height span the whole plane. On the corrected potential one of them has 2 moves, of 1.5 and 1.5 Å, and advances by (-2.6, 0.0) Å."}, "sites_and_saddles_in_r²SCAN+rVV10": {"lowest site": {"place": "an hcp hollow (above an atom of the second layer)", "nearest_neighbours_A": "3 Ru at 2.50", "height_over_the_clean_slab's_outermost_atom_A": 1.97, "most_displaced_atom_of_the_slab": "Ru, by 0.03 Å", "adatom's_Bader_charge_e": 0.11, "adatom's_Hirshfeld_moment_muB": 0.0, "change_in_the_work_function_eV": -0.48, "atoms_around_the_adatom_A": "Cu 0.00 0.00 0.00; Ru 0.00 1.54 -1.97; Ru -1.33 -0.77 -1.97; Ru 1.33 -0.77 -1.97; Ru -2.62 1.51 -1.97; Ru 2.62 1.51 -1.97; Ru 0.00 -3.02 -1.97; Ru 0.00 0.00 -4.08"}, "saddle of the hop": {"energy_over_the_lowest_site_eV": 0.105, "place": "a bridge", "nearest_neighbours_A": "2 Ru at 2.43", "height_over_the_clean_slab's_outermost_atom_A": 2.01, "most_displaced_atom_of_the_slab": "Ru, by 0.04 Å", "adatom's_Bader_charge_e": 0.11, "adatom's_Hirshfeld_moment_muB": 0.0, "change_in_the_work_function_eV": -0.5, "adatom's_rough_share_of_the_motion_along_the_path": 0.99, "atoms_around_the_adatom_A": "Cu 0.00 0.00 0.00; Ru -0.70 1.15 -2.02; Ru 0.64 -1.18 -2.02; Ru 1.92 1.11 -1.98; Ru -1.98 -1.14 -1.98; Ru 0.62 3.38 -2.01; Ru 3.24 -1.15 -2.01; Ru -3.31 1.11 -2.01; Ru -0.69 -3.42 -2.01; Ru -0.69 -0.40 -4.12"}, "other site 1": {"energy_over_the_lowest_site_eV": 0.026, "place": "an fcc hollow (above no atom of the second layer)", "nearest_neighbours_A": "3 Ru at 2.51", "height_over_the_clean_slab's_outermost_atom_A": 2.0, "most_displaced_atom_of_the_slab": "Ru, by 0.03 Å", "adatom's_Bader_charge_e": 0.11, "adatom's_Hirshfeld_moment_muB": 0.0, "change_in_the_work_function_eV": -0.49, "atoms_around_the_adatom_A": "Cu 0.00 0.00 0.00; Ru -1.33 0.77 -1.99; Ru 1.33 0.77 -1.99; Ru 0.00 -1.53 -1.99; Ru 0.00 3.02 -1.99; Ru -2.61 -1.51 -1.99; Ru 2.61 -1.51 -1.99"}}, "clean_surface": {"work_function_eV": {"r²SCAN+rVV10": 5.3, "PBEsol": 5.3, "RPBE": 4.97}, "top_layer's_d_band_centre_from_the_Fermi_level_eV": {"r²SCAN+rVV10": {"Ru": -1.7}}}, "free_atom": {"moment_muB": {"r²SCAN+rVV10": 1.0, "PBEsol": 1.0, "RPBE": 1.0}}, "run_times": ["r²SCAN+rVV10 relaxation of a bulk metal in the DFT code (2 atoms): 12 s on 8 vCPUs (AMD EPYC).", "r²SCAN+rVV10 relaxation of a clean slab (64 atoms): 314 s on 16 vCPUs (AMD EPYC).", "search for sites and paths on the learned potential PET-MAD-S v1.6.0 (65 atoms): 165 s on 8 vCPUs (AMD EPYC).", "r²SCAN+rVV10 single points that steer the search in the DFT code, 2 runs (65 atoms): 35 to 181 s each on 16 vCPUs (AMD EPYC).", "search for sites and paths on the learned potential PET-OMAD-S v1.0.0, corrected to the DFT points so far, 2 runs (65 atoms): 97 to 142 s each on 8 vCPUs (AMD EPYC).", "r²SCAN+rVV10 points that settle a minimum, and its search for lower states, in the DFT code, 2 runs (65 atoms): 686 to 976 s each on 16 vCPUs (AMD EPYC 9755, Intel Xeon).", "r²SCAN+rVV10 points that settle a saddle, and its search for lower states, in the DFT code (65 atoms): 655 s on 16 vCPUs (Intel Xeon).", "r²SCAN+rVV10 single point of a clean slab, with the search for lower states, in the DFT code (64 atoms): 406 s on 16 vCPUs (AMD EPYC).", "r²SCAN+rVV10 states of a free atom in the DFT code (1 atoms): 31 s on 8 vCPUs (AMD EPYC).", "r²SCAN+rVV10 single points for the adatom's vibrations in the DFT code, 2 runs (65 atoms): 212 to 239 s each on 16 vCPUs (AMD EPYC).", "PBEsol relaxation of a bulk metal in the DFT code (2 atoms): 8 s on 8 vCPUs (AMD EPYC).", "PBEsol relaxation of a clean slab, 2 runs (64 atoms): 22 to 298 s each on 16 vCPUs (AMD EPYC).", "PBEsol single point of a clean slab, with the search for lower states, in the DFT code (64 atoms): 291 s on 16 vCPUs (AMD EPYC).", "PBEsol states of a free atom in the DFT code (1 atoms): 11 s on 8 vCPUs (AMD EPYC).", "PBEsol points that settle a minimum, and its search for lower states, in the DFT code, 2 runs (65 atoms): 279 to 504 s each on 16 vCPUs (AMD EPYC, Intel Xeon).", "PBEsol points that settle a saddle, and its search for lower states, in the DFT code (65 atoms): 536 s on 16 vCPUs (AMD EPYC).", "RPBE relaxation of a bulk metal in the DFT code (2 atoms): 8 s on 8 vCPUs (AMD EPYC).", "RPBE relaxation of a clean slab, 2 runs (64 atoms): 23 to 290 s each on 16 vCPUs (AMD EPYC).", "RPBE single point of a clean slab, with the search for lower states, in the DFT code (64 atoms): 247 s on 16 vCPUs (AMD EPYC).", "RPBE states of a free atom in the DFT code (1 atoms): 11 s on 8 vCPUs (AMD EPYC).", "RPBE points that settle a minimum, and its search for lower states, in the DFT code, 2 runs (65 atoms): 268 to 472 s each on 16 vCPUs (AMD EPYC, Intel Xeon).", "RPBE points that settle a saddle, and its search for lower states, in the DFT code (65 atoms): 302 s on 16 vCPUs (AMD EPYC)."]}